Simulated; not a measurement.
{"formula": "Ca2CuZn2Sb3", "space_group": "P6_3/mmc", "property": "Mössbauer parameters", "of": {"nucleus": "121Sb"}, "method": {"name": "r²SCAN+rVV10", "program": "dft", "known_error": "In our tests its isomer shifts missed 16 measured ones by 0.5 mm/s on average, and its quadrupole couplings missed 83 measured ones of various elements, three of them Sb's, by 10% in the median."}, "notes": ["The parameters are for atoms at rest. Velocities are for the γ ray of 37.13 keV. The coupling is eQVzz, for the ground level's tabulated quadrupole moment Q of −543 mb (Stone, IAEA, INDC(NDS)-0833, 2021). A site's number counts its element's sites in the structure's order.", "The isomer shift is against InSb, from the density at the nucleus by a straight line that is fitted to the measured shifts of 16 sites. In our tests that line put InSb itself at +0.47 mm/s, and not at zero. How well it ranks similar crystals hasn't been tested.", "Spin–orbit coupling is left out, which can move the gradients at and beside Sb. In our tests it moved some heavy elements' by next to nothing, and Bi's in Bi₂Se₃ by over half."], "caution": "The crystal's structure or ground state is in some doubt; see the notes after the results.", "structure": {"cell": {"a": 4.424, "c": 22.916}, "sites": [["Ca", "4e", 0, 0, 0.1612], ["Cu", "2c", "1/3", "2/3", 0.25], ["Zn", "4f", "1/3", "2/3", 0.5428], ["Sb", "2d", "1/3", "2/3", 0.75], ["Sb", "4f", "1/3", "2/3", 0.078]], "relaxed_in": "r²SCAN+rVV10", "starting_structure": "a calculated one, made by putting other elements into a structure from the Materials Project or the Crystallography Open Database and relaxing it with the learned potential PET-OMat"}, "values": {"sites": {"Sb1": {"isomer_shift_mm_per_s": 2.26, "quadrupole_coupling_mm_per_s": 3.21, "Vzz_1e21_V_per_m2": -7.33, "asymmetry": 0, "Vzz_axis": "along c"}, "Sb2": {"isomer_shift_mm_per_s": 1.34, "quadrupole_coupling_mm_per_s": 0.81, "Vzz_1e21_V_per_m2": -1.86, "asymmetry": 0, "Vzz_axis": "along c (towards a neighbouring Zn)"}}, "mean_isomer_shift_mm_per_s": 1.65}, "ground_state": {"method": "r²SCAN+rVV10", "program": "dft", "energy_above_hull_meV_per_atom": 0, "magnetic_order": "none"}, "notes_on_the_results": {"notes": ["By Löwdin's projections, Sb1's valence shell holds 1.56 s and 4.30 p electrons, of which the p orbital along the axis of Vzz holds 1.52 electrons, and the two across it 1.39 each on average; Sb2's valence shell holds 1.70 s and 4.50 p electrons, of which the p orbital along the axis of Vzz holds 1.52 electrons, and the two across it 1.49 each on average. These counts move charge from anions to cations, so they compare only between sites with like neighbours, and to about 0.03 electron. In our tests an imbalance of under 0.2 electron followed the gradient poorly. In a few test crystals an s electron was worth about −19 mm/s of shift, and a p electron +1.", "The remaining notes are on the crystal's structure and ground state.", "The ground state's bands, in r²SCAN+rVV10, touch or overlap only slightly, and that functional can close a real gap."]}, "run_times": {"this_property": ["r²SCAN+rVV10 single point with electric field gradients, 2 runs (16 atoms): 23 s (363 k-points) and 34 s (675 k-points) on 16 vCPUs (Intel Xeon).", "r²SCAN+rVV10 single point (16 atoms, 363 k-points): 27 s on 16 vCPUs (Intel Xeon).", "Together these used 22 vCPU-minutes."]}}